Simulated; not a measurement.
{"formula": "Sr2ZnIn3", "space_group": "Cm", "property": "orbital make-up of the electronic states", "method": {"name": "r²SCAN, with Löwdin's projections of the states", "program": "our DFT code", "known_error": "In our tests on 61 crystals, our DFT code and VASP agreed within 0.05 eV on a centre and 1 point on a share nine times in ten, but another choice of orbitals often changes a share by 10 to 60% of itself, and typically moves a centre by 0.1 eV, or by 0.3 for an early metal's d and 0.7 for a metal's p."}, "notes": ["Our DFT code projects the states on free atoms' orbitals, made orthogonal by Löwdin's method, and our own script averages over energy, so counts and shares are approximate.", "A shell's centre is the mean energy of the middle 80% of its filled states, over all its element's atoms, and its marks are the means around their 10% and 90% points. Its count includes its share of the bonds, so a formally empty shell has one too.", "In our tests against measurement (in arXiv:1505.05245 and arXiv:2007.11150), r²SCAN put the d states of Zn and Cd 1.6 to 3.2 eV too high.", "Energies are from the Fermi level, and states are counted down to −17 eV. A shell may have gaps between its marks, so its centre is a mean and needn't be a level. Weight in a distant band can pull a mark far out, and the centre too.", "Densities of states are of both spins, and are converged to about 5%, except beside narrow peaks and in dips. Those at the Fermi level are averaged over about 0.1 eV, so beside a steep edge they take in its tail.", "The rest of the states lies in shells that aren't named, such as most elements' outer s, or in no orbital, as between the atoms. Most metals' empty p shells aren't projected on, so their neighbours' counts and shares take in part of that weight.", "The empty d shell of Sr is projected on for the shares, and not for the counts.", "The d shell of Sr is wide enough to take in part of the neighbours' states, so its weight at the Fermi level can be too high.", "These states are calculated without spin–orbit coupling, which would split In 5p."], "values": {"filled_shells": {"Zn 3d": {"electrons_per_atom": 10.0, "centre_eV": -7.27, "lower_mark_eV": -7.4, "upper_mark_eV": -7.2}, "In 5s": {"electrons_per_atom": 1.3, "centre_eV": -5.57, "lower_mark_eV": -7.7, "upper_mark_eV": -2.2}, "In 5p": {"electrons_per_atom": 2.8, "centre_eV": -2.07, "lower_mark_eV": -5.7, "upper_mark_eV": -0.4}}, "states_at_the_fermi_level_per_eV_per_atom": 0.32, "mean_states_per_eV_per_atom_in_ranges_from_the_fermi_level": {"−1.5 to 0 eV": 0.53, "−0.3 to 0 eV": 0.39, "0 to 0.3 eV": 0.29, "0 to 1.5 eV": 0.43}, "shares_at_the_fermi_level_percent": {"In 5p": 51, "Sr 4d": 35, "In 5s": 4, "the rest": 9}, "states_at_the_fermi_level_per_eV_per_atom_of_its_element": {"Sr 4d": 0.33, "Zn 3d": 0.007, "In 5s": 0.028, "In 5p": 0.33}}, "structure": {"cell": {"a": 11.684, "b": 4.944, "c": 8.076, "beta": 133.7}, "sites": [["Sr", "2a", 0, 0, 0], ["Sr", "2a", 0.0882, 0, 0.5875], ["Zn", "2a", 0.3748, 0, 0.558], ["In", "2a", 0.3819, 0, 0.1972], ["In", "2a", 0.6918, 0, 0.9888], ["In", "2a", 0.7165, 0, 0.4061]], "relaxed_in": "r²SCAN", "starting_structure": "a calculated one from the Alexandria database"}, "ground_state": {"method": "r²SCAN", "program": "our DFT code", "energy_above_hull_meV_per_atom": 4, "magnetic_order": "none"}, "notes_on_the_results": {"notes": ["Within 1.5 eV of the Fermi level the density of states, per eV and atom and averaged over about 0.1 eV, is highest (0.72) at −1.20 eV. It stays above half of that from −2.03 to −0.12 eV, which reaches beyond those 1.5 eV. Within 1.5 eV of the Fermi level it is lowest (0.21) at +0.40 eV."]}, "run_times": {"this_property": ["Our DFT code, r²SCAN single point with density of states, 2 runs (6 atoms, 8×8×8 k-mesh, 15×15×15 k-mesh for the density of states): 92 to 98 s each on 16 vCPUs (AMD EPYC).", "Of these, the runs added for the analysis of the shells (methods run: r²SCAN) used 25 vCPU-minutes.", "Of these, the runs added for the analysis of the Fermi level (methods run: r²SCAN) used 26 vCPU-minutes.", "A calculation may also rest on runs that weren't added for it."]}}